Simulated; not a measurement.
{"formula": "ReB4", "space_group": "P6_3/mmc", "property": "cell", "units": {"volume": "Å³ per atom", "a": "Å", "c": "Å"}, "notes": ["A calculated cell leaves out zero-point and thermal expansion, unless its method names them.", "A method without structure_from relaxed the crystal itself. Its time sums all of its runs on this crystal, with any search of magnetic orders. A method with structure_from starts from that ground state, whose runs its time leaves out, and so does one with relaxed_again_from, which then relaxes the crystal by its own method. Runs on elements and free atoms, which many crystals share, are mostly left out too. Machines differ, so like runs' times can differ severalfold. K-points are counted before symmetry."], "calculated": {"the local density approximation": [{"method": "LDA", "program": "our DFT code", "values": {"volume": 7.79, "a": 2.896, "c": 10.72}, "vCPU_hours": 0.066, "longest_run": "Our DFT code, LDA single point with band energies (10 atoms, 784 k-points, bands at 244 k-points): 8 s on 4 vCPUs (AMD EPYC)"}], "GGAs": [{"method": "BLYP", "program": "our DFT code", "values": {"volume": 8.32, "a": 2.975, "c": 10.862}, "vCPU_hours": 0.069, "longest_run": "Our DFT code, BLYP single point with band energies (10 atoms, 676 k-points, bands at 216 k-points): 9 s on 4 vCPUs (AMD EPYC)"}, {"method": "PBE", "program": "our DFT code", "values": {"volume": 8.08, "a": 2.935, "c": 10.827}, "vCPU_hours": 0.066, "longest_run": "Our DFT code, PBE single point with band energies (10 atoms, 676 k-points, bands at 216 k-points): 9 s on 4 vCPUs (AMD EPYC)"}, {"method": "PBEsol", "program": "our DFT code", "values": {"volume": 7.94, "a": 2.915, "c": 10.783}, "vCPU_hours": 0.067, "longest_run": "Our DFT code, PBEsol single point with band energies (10 atoms, 784 k-points, bands at 216 k-points): 9 s on 4 vCPUs (AMD EPYC)"}, {"method": "revPBE", "program": "our DFT code", "values": {"volume": 8.17, "a": 2.947, "c": 10.857}, "vCPU_hours": 0.062, "longest_run": "Our DFT code, revPBE relaxation (10 atoms, 676 k-points, 6 steps): 7 s on 4 vCPUs (AMD EPYC)"}, {"method": "RPBE", "program": "our DFT code", "values": {"volume": 8.19, "a": 2.951, "c": 10.866}, "vCPU_hours": 0.068, "longest_run": "Our DFT code, RPBE single point with band energies (10 atoms, 676 k-points, bands at 216 k-points): 9 s on 4 vCPUs (AMD EPYC)"}, {"method": "PBEsol, at 300 K with vibrations, on the crystal relaxed again in that", "program": "Our DFT code; the learned potential PET-OMAD; the learned potential PET-MAD; the learned potential PET-OMat", "relaxed_again_from": "r²SCAN", "calculation": "quasi-harmonic phonons", "notes": ["Learned potentials only chose its wavevectors and screened its stability."], "values": {"volume": 8.02}, "details": {"volume": "and 7.94 without them"}, "vCPU_hours": 1.6, "longest_run": "Our DFT code, PBEsol single point (40 atoms, 96 k-points): 30 s on 16 vCPUs (Intel Xeon)"}], "GGAs with dispersion forces": [{"method": "BEEF-vdW", "program": "VASP 6.6.1", "values": {"volume": 8.09, "a": 2.935, "c": 10.841}}, {"method": "optB86b-vdW", "program": "VASP 6.6.1", "values": {"volume": 8.06, "a": 2.932, "c": 10.829}}, {"method": "optB88-vdW", "program": "VASP 6.6.1", "values": {"volume": 8.13, "a": 2.943, "c": 10.837}}, {"method": "PBE+D3", "program": "our DFT code", "values": {"volume": 7.9, "a": 2.91, "c": 10.779}, "vCPU_hours": 0.073, "longest_run": "Our DFT code, PBE+D3 relaxation (10 atoms, 676 k-points, 6 steps): 7 s on 4 vCPUs (AMD EPYC)"}, {"method": "rev-vdW-DF2", "program": "VASP 6.6.1", "values": {"volume": 8.04, "a": 2.93, "c": 10.823}}, {"method": "revPBE+D3", "program": "our DFT code", "values": {"volume": 7.82, "a": 2.896, "c": 10.762}, "vCPU_hours": 0.062, "longest_run": "Our DFT code, revPBE+D3 relaxation (10 atoms, 676 k-points, 6 steps): 7 s on 4 vCPUs (AMD EPYC)"}, {"method": "rVV10", "program": "VASP 6.6.1", "values": {"volume": 8.18, "a": 2.946, "c": 10.875}}, {"method": "vdW-DF-cx", "program": "VASP 6.6.1", "values": {"volume": 8.03, "a": 2.928, "c": 10.825}}, {"method": "vdW-DF2", "program": "VASP 6.6.1", "values": {"volume": 8.4, "a": 2.979, "c": 10.923}}, {"method": "vdW-DF3-opt2", "program": "VASP 6.6.1", "values": {"volume": 8.02, "a": 2.926, "c": 10.819}}], "meta-GGAs": [{"method": "MS2", "program": "VASP 6.6.1", "values": {"volume": 7.92, "a": 2.91, "c": 10.796}}, {"method": "revTPSS", "program": "VASP 6.6.1", "values": {"volume": 7.91, "a": 2.908, "c": 10.8}}, {"method": "r²SCAN", "program": "our DFT code", "values": {"volume": 8.01, "a": 2.929, "c": 10.779}, "vCPU_hours": 0.097, "longest_run": "Our DFT code, r²SCAN single point (10 atoms, 576 k-points, spin-polarised, light settings): 10 s on 4 vCPUs (AMD EPYC)"}, {"method": "r²SCAN", "program": "VASP 6.6.1", "values": {"volume": 8.0, "a": 2.927, "c": 10.788}}, {"method": "r²SCAN+D3", "program": "our DFT code", "values": {"volume": 7.93, "a": 2.918, "c": 10.758}, "vCPU_hours": 0.071, "longest_run": "Our DFT code, r²SCAN+D3 relaxation (10 atoms, 676 k-points, 6 steps): 8 s on 4 vCPUs (AMD EPYC)"}, {"method": "r²SCAN+D4", "program": "our DFT code", "values": {"volume": 7.95, "a": 2.921, "c": 10.764}, "vCPU_hours": 0.076, "longest_run": "Our DFT code, r²SCAN+D4 single point with band energies (10 atoms, 784 k-points, bands at 216 k-points): 10 s on 4 vCPUs (AMD EPYC)"}, {"method": "r²SCAN+rVV10", "program": "our DFT code", "values": {"volume": 7.98, "a": 2.924, "c": 10.776}, "vCPU_hours": 0.12, "longest_run": "Our DFT code, r²SCAN+rVV10 relaxation (10 atoms, 676 k-points, 6 steps): 7 s on 16 vCPUs (AMD EPYC)"}, {"method": "r²SCAN, at 300 K with vibrations", "program": "Our DFT code; the learned potential PET-OMAD; the learned potential PET-MAD; the learned potential PET-OMat", "structure_from": "r²SCAN", "calculation": "quasi-harmonic phonons", "notes": ["Learned potentials only chose its wavevectors and screened its stability."], "values": {"volume": 8.1}, "details": {"volume": "and 8.01 without them"}, "vCPU_hours": 2.2, "longest_run": "Our DFT code, r²SCAN single point (40 atoms, 96 k-points): 37 s on 16 vCPUs (Intel Xeon)"}], "hybrid functionals": [{"method": "B3LYP", "program": "our DFT code", "values": {"volume": 8.11, "a": 2.944, "c": 10.802}, "vCPU_hours": 0.57, "longest_run": "Our DFT code, B3LYP relaxation (10 atoms, 243 k-points, 4 steps): 39 s on 16 vCPUs (AMD EPYC)"}, {"method": "HSE06", "program": "our DFT code", "values": {"volume": 7.91, "a": 2.913, "c": 10.77}, "vCPU_hours": 0.56, "longest_run": "Our DFT code, HSE06 relaxation (10 atoms, 243 k-points, 5 steps): 50 s on 16 vCPUs (AMD EPYC)"}, {"method": "HSE06+D3", "program": "our DFT code", "values": {"volume": 7.72, "a": 2.885, "c": 10.713}, "vCPU_hours": 0.55, "longest_run": "Our DFT code, HSE06+D3 relaxation (10 atoms, 243 k-points, 6 steps): 50 s on 16 vCPUs (AMD EPYC)"}, {"method": "HSEsol", "program": "our DFT code", "values": {"volume": 7.83, "a": 2.901, "c": 10.74}, "vCPU_hours": 0.75, "longest_run": "Our DFT code, HSEsol relaxation (10 atoms, 243 k-points, 5 steps): 50 s on 16 vCPUs (AMD EPYC)"}, {"method": "PBE0", "program": "our DFT code", "values": {"volume": 7.91, "a": 2.912, "c": 10.772}, "vCPU_hours": 0.79, "longest_run": "Our DFT code, PBE0 single point (10 atoms, 243 k-points, spin-polarised): 52 s on 16 vCPUs (AMD EPYC)"}, {"method": "r²SCAN0", "program": "our DFT code", "values": {"volume": 7.87, "a": 2.909, "c": 10.744}, "vCPU_hours": 1.0, "longest_run": "Our DFT code, r²SCAN0 single point (10 atoms, 243 k-points, spin-polarised): 90 s on 16 vCPUs (AMD EPYC)"}, {"method": "r²SCANh", "program": "our DFT code", "values": {"volume": 7.95, "a": 2.918, "c": 10.774}, "vCPU_hours": 0.55, "longest_run": "Our DFT code, r²SCANh relaxation (10 atoms, 243 k-points, 5 steps): 43 s on 16 vCPUs (AMD EPYC)"}]}, "without_a_value": [{"methods": ["SCAN in VASP"], "why": "Our set-up doesn't run it."}, {"methods": ["AM05 in VASP"], "why": "Our set-up doesn't run it."}, {"methods": ["LAK in VASP"], "why": "Our set-up doesn't run it."}, {"methods": ["OFR2 in VASP"], "why": "Our set-up doesn't run it."}, {"methods": ["AFQMC on the volume, on r²SCAN in our DFT code"], "why": "Our set-up doesn't run it: AFQMC isn't set up for Re, for want of an atomic dataset with which its Hartree–Fock and RPA parts are known to be sound."}], "notes_on_the_results": {"notes": ["The starting structure is a guess, made by putting its elements into the structure of WB4 from the Open Quantum Materials Database, with 10 atoms in the primitive cell."]}}